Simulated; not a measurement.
{"formula": "Co2O(PO4)", "space_group": "I4_1/amd", "property": "surface energy and work function", "of": {"face": "(0 0 1)", "termination": "half a plane of Co, with 2 O at 0.68 Å beneath it as cut"}, "method": {"name": "r²SCAN on a slab", "program": "dft", "known_error": "In our r²SCAN tests on four faces of Fe and Ni, work functions were 0.25 to 1.0 eV too low, and Fe's mean surface energy matched measurement; other magnets' are untested."}, "notes": ["The slab was started in the crystal's magnetic order, and no other was tried at the face.", "The surface stress is rough: in our test on one face of a metal, it went from 0.8 to 1.9 N/m with the mesh and the thickness.", "The moments are sizes, for each element's outermost atoms, however deep those lie. Each is within a sphere whose radius is about 0.4 of its atom's shortest bond, so a change in that bond at the face changes the value by that alone.", "The cut leaves half of one plane on each side, and a face that ends in a whole plane can have very different values.", "The cut breaks 21.1 Co–O (2.01 to 2.03 Å) bonds per nm², for the two new faces together.", "The slab's atoms weren't shaken in DFT, so any distortion that orders the orbitals at the face may have been missed. In our tests with a U on six faces whose ions have a choice of orbitals, shaking lowered two surface energies, by 12 and 23%.", "The slab is bare and stoichiometric. A learned potential (PET-OMat) chose its cut and starting positions, from which r²SCAN relaxed it. A reconstruction may have been missed, and no other thickness was tried.", "The remaining notes are on the crystal's structure and ground state.", "Without a U, r²SCAN can turn an insulating oxide or halide with moments into a metal.", "r²SCAN can give a metal moments that are too large, or that the real one lacks, and can choose the wrong order."], "caution": "Some of these results are doubtful; see the notes after them.", "values": {"surface_energy_J_per_m2": 0.75, "work_function_eV": 5.43, "tensile_surface_stress_averaged_over_directions_N_per_m": -0.3, "outer_atoms_move_out_from_slab_middle_A": {"Co": -0.64}, "moment_within_spheres_of_topmost_atoms_μB": {"Co": 2.58}, "their_moment_within_spheres_in_the_crystal_μB": {"Co": 2.68}}, "structure": {"origin_choice": 2, "cell": {"a": 5.334, "c": 12.06}, "sites": [["Co", "8c", 0, 0, 0], ["P", "4b", 0, 0.25, 0.375], ["O", "4a", 0, 0.75, 0.125], ["O", "16h", 0, 0.0077, 0.3066]], "relaxed_in": "r²SCAN", "starting_structure": "a calculated one from the Materials Project", "slab": {"atoms": 32, "thickness_A": 12.1, "surface_cell": {"a": 5.33, "b": 5.33, "gamma": 90.0}}}, "ground_state": {"method": "r²SCAN", "program": "dft", "energy_above_hull_meV_per_atom": 27, "magnetic_order": "antiferromagnetic"}, "notes_on_the_results": {"notes": ["In r²SCAN+U (U = 2.3 eV on Co) the crystal is a metal. Here it's relaxed and cut without the U, which our slabs keep only for closed shells, or for magnets with a clear gap. The slab's d or f electrons may still have settled in other orbitals than the crystal's, which isn't checked directly.", "The remaining notes are on the crystal's structure and ground state.", "Learned potentials relaxed some other structures of this formula and put them higher, and DFT didn't calculate them, so one may still be lower."]}, "run_times": {"this_property": ["The learned potential PET-OMat, first guess at the structure, which DFT may not use (16 atoms): 20 s on 4 vCPUs (AMD EPYC).", "The learned potential PET-OMat, screening and relaxations of candidate slabs, 3 runs (at most 96 atoms): from 1.7 min (1 face) to 8.5 min (12 faces) on 16 vCPUs (AMD EPYC), summing to 15 min.", "r²SCAN relaxation in a fixed cell, 4 runs (spin-polarised, cell with vacuum): from 2.3 min (32 atoms, 49 k-points, 6 steps) to 22 min (96 atoms, 21 k-points, 16 steps) on 16 vCPUs (AMD EPYC), summing to 57 min.", "r²SCAN single point, 7 runs (spin-polarised): from 51 s (16 atoms, 11×11×11 k-mesh) to 12 min (64 atoms, 66 k-points, cell with vacuum) on 16 vCPUs (AMD EPYC), summing to 45 min.", "r²SCAN single point with band energies (96 atoms, 55 k-points, bands at 18 k-points, spin-polarised, cell with vacuum): 11 min on 16 vCPUs (AMD EPYC).", "Together these used 34 vCPU-hours.", "These runs were for 4 cuts of its faces together."]}}